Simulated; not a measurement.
{"formula": "EuPdP", "space_group": "P6_3/mmc", "property": "optical response and colour of a metal", "method": {"name": "r²SCAN", "program": "dft", "known_error": "In our tests on 21 metals, its reflectance near 633 nm missed the measured one by 4 percentage points in the median, but by 19 to 28 in copper, TiN and AuAl₂, and in an earlier test by 38 in VN."}, "notes": ["The spectrum is that of independent particles, without local fields or spin–orbit coupling. The free electrons' damping isn't calculated, but taken as 0.1 eV. The transitions between bands are smeared by 0.1 eV, and their lifetimes, which would smooth peaks and dips, are left out.", "A reflectance is a flat surface's at normal incidence, and the colour is that of its mirror reflection in daylight. They and ε are means over polarisations. The film is free-standing and has that mean ε, and the sunlight is AM1.5G. The sphere is far smaller than the wavelength, and a value for a range is a mean over photon energy.", "These are the figures of the magnetic order that is given, and can change much with that order. The plasma energy and colour can be far off if the moments are false. r²SCAN misplaces the f levels of Eu, so the transitions from or to them are unreliable.", "The lowest plasmon is taken as the first energy at which ε₁ rises through zero with an ε₂ under 2, or under 5 if that zero is sharp. The strongest peak of energy loss can lie far higher. Over 8 eV ε₁ often grazes zero, so the plasmon can be many eV wide, and another zero could have counted. Its energy hasn't been tested against measurement.", "The remaining notes are on the crystal's structure and ground state.", "r²SCAN puts Eu's filled 4f levels too high, which narrows the gap of a compound of divalent Eu or closes it, and its volume can be 5% too small. It also binds trivalent Eu too weakly, by about 0.6 eV for each Eu atom beyond its usual error, in our test against measurement.", "r²SCAN can choose the wrong magnetic order in a metal."], "caution": "The crystal's structure or ground state is in some doubt; see the notes after the results.", "structure": {"cell": {"a": 4.145, "c": 8.327}, "sites": [["Eu", "2a", 0, 0, 0], ["Pd", "2c", "1/3", "2/3", 0.25], ["P", "2d", "1/3", "2/3", 0.75]], "relaxed_in": "r²SCAN", "starting_structure": "a calculated one from the Materials Project"}, "values": {"unscreened_plasma_energy_of_free_electrons_eV": 3.73, "least_unscreened_plasma_energy_over_polarisations_eV": 1.39, "polarisation_of_plasmon_and_onset": "across c", "lowest_plasmon_eV": 13.97, "interband_onset_eV": null, "reflectance_percent": {"450 nm": 42, "550 nm": 44, "633 nm": 46, "650 nm": 47}, "permittivity_at_633_nm": {"ε1": 1.5, "ε2": 10}, "interband_ε2": {"0.5 eV": 22, "0.75 eV": 33, "1 eV": 27, "1.25 eV": 13, "1.5 eV": 10, "2 eV": 10, "3 eV": 5.1, "5 eV": 6.6}, "colour_CIELAB": {"L*": 72, "a*": 0, "b*": 5, "C*": 5}, "sunlight_absorbed_by_an_opaque_piece_percent": 49, "daylight_through_a_10_nm_film_percent": 42, "width_of_hyperbolic_range_eV": 0.13, "absorption_of_a_small_sphere_in_water_um2_per_um3": {"400 to 700 nm": 28, "700 to 1350 nm": 6.6}, "mean_interband_ε2_from_800_to_2500_nm": 21}, "ground_state": {"method": "r²SCAN", "program": "dft", "energy_above_hull_meV_per_atom": 0, "magnetic_order": "ferromagnetic", "kind_of_order_is_decided_in_this_method": false}, "notes_on_the_results": {"notes": ["The free electrons' plasma energy is 3.73 eV (4.5 across c and 1.4 along c). The plasmon is given for light polarised across c, where the crystal conducts best. That polarisation's ε₁ first rises through zero at 3.11 eV, but with an ε₂ of 3.4 that is too damped to count as a plasmon. With such a loss a zero counts only if its width is under a fifth of its energy, and this one's width is 0.80 eV. The lowest zero that is sharp, or has little loss, is the plasmon at 13.97 eV.", "Up to 8 eV, the mean ε₂ of the transitions between bands has local peaks of 34 at 0.8 eV and 8.3 at 4.6 eV. For light polarised across c, the ε₂ of the transitions between bands is already over 1 at 0.3 eV, the lowest energy that is looked at, so no onset is given. A clear window, in which it stays under 1 just above the plasmon, is looked for only where the plasmon lies under 5 eV.", "At 633 nm, by axis, ε is −2.9 + 9.5i across c and 10 + 11i along c. Depending on the polarisation, it reflects 49% across c and 39% along c, a contrast of 10 points.", "Between 0.5 and 5 eV, a small sphere of it in water absorbs with its most prominent peak at 2.92 eV, where its cross-section for each volume is 46 μm² per μm³ and ε is −1.6 + 4.3i for the polarisation that absorbs most. The sphere's plasmon needs ε₁ near −3.5 and a small ε₂.", "From 1.10 eV to 1.23 eV the crystal is hyperbolic: ε₁ is negative for one polarisation and positive for another, and in both larger in size than ε₂. The loss matters least at 1.16 eV, where ε is −22 + 20i across c and 10 + 8.0i along c. Its lower end is set by the negative ε₁, and just beyond it ε is −26 + 27i across c. Its upper end is set by the negative ε₁, and just beyond it ε is −17 + 17i across c.", "The remaining notes are on the crystal's structure and ground state.", "Learned potentials relaxed some other structures of this formula and put them higher, and DFT didn't calculate them, so one may still be lower.", "The magnetic order is undecided, since the lowest states are too close to rank with confidence."]}, "run_times": {"this_property": ["r²SCAN single point with independent-particle optics (6 atoms, 864 k-points, 70 empty bands, spin-polarised): 9.6 min on 4 vCPUs (AMD EPYC)."]}}